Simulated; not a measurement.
{"fragment": "SiH3N(CH3)2", "formula": "SiC2H9N", "covered_by": "Cl*, 12 in the cell, or 7.6 a nm²", "face": "MnP-type RhSi(011)", "about": "Part of a network of reactions for the thermal atomic layer deposition of RhSi on itself. The slab was cut from the crystal at rev-vdW-DF2's lattice (a = 5.570, b = 3.107, c = 6.393 Å), and is 7.0 Å thick, with its lowest 50% of atoms held and Si outermost. In rev-vdW-DF2 it had the lowest surface energy of 38 endings of 9 low-index faces that aren't polar, each in its smallest cell, at chemical potentials midway between those of the film's equilibria with its two neighbouring solids. In rev-vdW-DF2's tests of this slab with Cl, CO and an adatom, a finer k-mesh than the energies' moved an energy of adsorption by up to 0.02 eV (1.2%), and more held layers by 0.05 eV (3.8%), where the percentages are of those energies' mean size. The film is taken to be this form of the crystal, though it may grow in another, or be amorphous.", "method": "Plane-wave PAW DFT in our DFT code. rev-vdW-DF2 made the structures and vibrations, from starts that learned potentials proposed, and r²SCAN+rVV10, optB88-vdW and RPBE are single points on those structures. optB88-vdW is close kin to rev-vdW-DF2, so their agreement shows little. RPBE has no dispersion, so it binds large fragments too weakly, to the slab and to each other. A star marks what is adsorbed. Energies are electronic, with no zero-point energy unless they say so. PET-MAD ran with D3 dispersion. The slab is Rh48Si48, with its lowest 48 atoms held, in a cell of 1.58 nm² by 27.5 Å, with a dipole correction. Its k-mesh is 2×2 shifted for structures and 2×2 shifted for energies, which are extrapolated from a Gaussian smearing of 0.2 eV. Each energy had a search for lower electronic states. rev-vdW-DF2's also tested for a magnet, and the other methods have spin only where it found one. In a bond or a structure the slab's atoms are marked (s) and the layer's (l), and z is from the slab's highest atom under the layer alone. Atoms count as bonded within 1.22 times the sum of their covalent radii plus 0.1 Å, and hollows of different stacking aren't told apart. Wavenumbers are with the slab held still, so by the reduced mass the stretch of a bond to one of its atoms is too low, by up to about half where that atom is much the lighter. The layer is held still too, so the stretch of a heavy atom's bond to one of its light atoms can be several times too low. The layer's copies are spectators, and whatever the equation names is added to them. Every structure has that same count, which stay whole on the slab but are arranged anew, and its energy is taken against the layer alone, as its own search arranged it, which needn't be the lowest way. What is added can squeeze the spectators into the rest of a small cell, which can cost more than on a wide face at this coverage. Only a metal atom that is added, bare or in a complex, may bond to spectators, and not if one of its ligands is their like. Any other bond to one counts as another species, and so as another step. Whether such a layer would form, or last at a process's temperature, isn't tested here.", "the_layer_alone_in_rev-vdW-DF2": {"copies_by_their_bonds": {"Cl to 1 Si": 8, "Cl to 2 Rh": 4}}, "known_errors": ["Against 9 binding energies of H, O and small molecules on Ru, Rh and Ir, derived from measurements, the mean absolute error was 0.33 eV (29% of the mean size) in rev-vdW-DF2, 0.49 (43%) in r²SCAN+rVV10, 0.33 (29%) in optB88-vdW and 0.29 (25%) in RPBE. In rev-vdW-DF2, all of them were too strong. RPBE's error is mostly that of NH₃ and two alkanes, which it binds too weakly or not at all. In rev-vdW-DF2, 7 differences between them of over 0.2 eV (0.61 on average) were 25% off, and 100% had the right sign. So rev-vdW-DF2 missed our pass mark (0.2 eV and 25%, with differences under 50% off and 85% right in sign). Trends between faces are barely tested. No measured case had a halogen, a precursor or a large ligand, or was on Mo or a compound.", "That check is of clean faces. Among spectators only two values were checked, water's binding among O on Ru and CO's barrier to burning among O on Rh (with 0.44 of a layer, against the measured 0.5), and the mean absolute error was 0.18 eV (20% of the mean size) in rev-vdW-DF2, 0.33 (37%) in r²SCAN+rVV10, 0.18 (21%) in optB88-vdW and 0.27 (30%) in RPBE. These are too few for a pass.", "A lower arrangement may exist. A fragment that is no step's reactant has seldom had such a start.", "Of 161 random states and tops on covered faces, a search twice as long from another seed found one lower by over 0.1 eV for 29 (18%), by 1.12 eV at most, and only a higher one for 25. It found one for 1 of the 2 that had none.", "In 14 random cases with no spin in the narrower cells, VASP's r²SCAN+rVV10 gave the saddles' heights over their two ends within 0.008 eV of this program's on average (1.0% of their mean size), and 0.04 eV at worst."], "search": "The learned potential PET-MAD relaxed 56 starts, and then 32 changes to the lowest. The starts brought the free molecule down onto the layer or into a hole in it, or took its poses from the clean face, so a lower form may lie behind a barrier. Another learned potential relaxed the lowest again. DFT relaxed 6 of the proposed structures.", "reaction": "SiH3N(CH3)2(g) → SiH3N(CH3)2*", "its_energy_eV": {"covered": {"rev-vdW-DF2": -0.98, "r²SCAN+rVV10": -1.14, "optB88-vdW": -0.85, "RPBE": 1.29, "range": "2.43 eV, 228% of their mean size (0.29 eV without RPBE)", "signs": "differ, but only by RPBE's"}, "clean": {"rev-vdW-DF2": -1.76, "r²SCAN+rVV10": -1.98, "optB88-vdW": -1.7, "RPBE": -0.62}}, "rise_from_the_clean_face_eV": {"rev-vdW-DF2": 0.78, "r²SCAN+rVV10": 0.85, "optB88-vdW": 0.85, "RPBE": 1.91, "range": "1.13 eV, 103% of their mean size (0.07 eV without RPBE)", "signs": "agree"}, "entrance": "PET-MAD pressed the molecule through the layer onto the slab and lifted it off in several ways, and DFT relaxed only the highest point of the lowest one or two, with the height of its centre held and springs that keep its bonds from stretching far, which can raise it. A point whose layer then moved by over 0.8 Å is passed over, so the easiest way in may be lower. It lay 5.1 Å from the slab, and at -0.23 eV against the free molecule in rev-vdW-DF2. So no clear barrier over the gas was seen, but the potential may hide one further in.", "in_rev-vdW-DF2": {"bonded": "N to 1 Si; Si to 1 Rh and 1 Si; H to 1 Rh", "bonded_on_the_clean_face": "N to 1 Si; Si to 1 Rh and 1 Si; H to 1 Rh", "bonds_to_the_slab_Å": {"N5–Si(s)": [1.93], "Si10–Rh(s)": [2.44], "Si10–Si(s)": [2.9], "H12–Rh(s)": [1.69]}, "own_bonds_Å": {"C1–N5": 1.5, "N5–C6": 1.5, "N5–Si10": 1.89, "Si10–H11": 1.49, "Si10–H12": 1.71, "Si10–H13": 1.47}, "bader_charge_e": 0.11, "bader_charges_e": {"C1": 0.25, "N5": -1.53, "C6": 0.26, "Si10": 2.45}, "work_function_eV": {"the_layer_alone": 6.03, "with_it": 5.41}, "to_the_nearest_spectators_Å": ["H2–Cl(l) 2.35", "H13–Cl(l) 2.50", "H8–Cl(l) 2.57"], "structure_Å": "C1 0.00 0.00 2.27; H2 0.96 0.48 2.48; H3 -0.62 -0.03 3.18; H4 -0.53 0.58 1.50; N5 0.22 -1.41 1.80; C6 1.10 -2.13 2.77; H7 2.09 -1.67 2.78; H8 1.18 -3.19 2.49; H9 0.65 -2.07 3.77; Si10 -1.52 -2.14 1.64; H11 -1.65 -2.91 2.91; H12 -2.25 -3.34 0.66; H13 -2.35 -0.94 1.67; Si(s) 0.80 -1.64 -0.02; Rh(s) -1.24 -2.97 -0.64; Cl(l) 3.22 0.96 2.06; Cl(l) -3.71 1.13 2.05; Cl(l) 2.43 -4.98 1.14"}, "doubts": ["Some of these results are doubtful; see the notes after them."], "notes_on_the_results": {"doubts": ["In rev-vdW-DF2 1 of 5 starts of SiH3N(CH3)2* on the clean face didn't stay as they were. The lowest of those became SiH2N(CH3)2* + H*, 0.16 eV below the given state, which may be short-lived.", "On PET-MAD 15 of 112 starts of SiH3N(CH3)2* on the clean face broke up, so it may split as it lands. Its state is only the lowest that stayed whole."]}, "run_times": ["a search for a fragment's layers with the learned potential PET-MAD (116 atoms): 2,883 s on 16 vCPUs (AMD EPYC).", "anneals by molecular dynamics, and relaxations with a learned potential, and not DFT (108 atoms): 26 s on one shared H100.", "relaxations with a learned potential, and not DFT, 2 runs (108 to 121 atoms): 1 s each on one shared H100.", "rev-vdW-DF2 relaxation of a slab in our DFT code, 11 runs (108 to 121 atoms): 94 to 898 s each on 16 vCPUs (AMD EPYC, Intel Xeon).", "rev-vdW-DF2 single point on a slab in our DFT code, with a search for lower electronic states, 7 runs (108 to 121 atoms): 49 to 993 s each on 16 vCPUs (AMD EPYC, Intel Xeon).", "a search for a fragment's poses with the learned potential PET-MAD (109 atoms): 950 s on 16 vCPUs (AMD EPYC).", "a search for a fragment's poses among spectators with the learned potential PET-MAD (121 atoms): 1,121 s on 16 vCPUs (AMD EPYC).", "r²SCAN+rVV10 single point on a slab in our DFT code, with a search for lower electronic states, 4 runs (108 to 121 atoms): 172 to 277 s each on 16 vCPUs (AMD EPYC).", "optB88-vdW single point on a slab in our DFT code, with a search for lower electronic states, 4 runs (108 to 121 atoms): 38 to 141 s each on 16 vCPUs (AMD EPYC, Intel Xeon).", "RPBE single point on a slab in our DFT code, with a search for lower electronic states, 4 runs (108 to 121 atoms): 40 to 71 s each on 16 vCPUs (AMD EPYC, Intel Xeon).", "rev-vdW-DF2 force constants of an adsorbate by finite differences in our DFT code, 3 runs (121 atoms): 505 to 877 s each on 16 vCPUs (AMD EPYC, Intel Xeon).", "rev-vdW-DF2 relaxation with a molecule's height held in our DFT code, with the learned potential PET-MAD choosing the steps, 2 runs (121 atoms): 127 to 317 s each on 16 vCPUs (AMD EPYC, Intel Xeon)."]}